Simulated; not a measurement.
{"formula": "C42H30N2O2", "space_group": "P-1", "property": "band gap", "method": {"name": "HSE06, without phonons or spin–orbit coupling, but for the values that name the coupling", "program": "dft", "known_error": ""}, "notes": ["Coordinates of k are in the reciprocal axes of the conventional cell."], "structure": {"cell": {"a": 5.758, "b": 9.178, "c": 14.482, "alpha": 71.84, "beta": 88.55, "gamma": 77.9}, "sites": [["C", "2i", 0.017, 0.2813, 0.0332], ["C", "2i", 0.052, 0.6158, 0.6403], ["C", "2i", 0.0606, 0.2997, 0.7601], ["C", "2i", 0.0794, 0.1405, 0.8081], ["C", "2i", 0.0898, 0.3285, 0.4283], ["C", "2i", 0.1085, 0.3224, 0.184], ["C", "2i", 0.1312, 0.6198, 0.8067], ["C", "2i", 0.181, 0.2719, 0.1046], ["C", "2i", 0.2188, 0.5505, 0.7252], ["C", "2i", 0.2225, 0.6607, 0.9572], ["C", "2i", 0.2443, 0.3722, 0.7691], ["C", "2i", 0.2489, 0.0894, 0.5592], ["C", "2i", 0.2578, 0.2449, 0.5066], ["C", "2i", 0.2808, 0.0535, 0.866], ["C", "2i", 0.2965, 0.6127, 0.8774], ["C", "2i", 0.3875, 0.7841, 0.3953], ["C", "2i", 0.3952, 0.9388, 0.3476], ["C", "2i", 0.4199, -0.0017, 0.6311], ["C", "2i", 0.4482, 0.2838, 0.8257], ["C", "2i", 0.4389, 0.3098, 0.5328], ["C", "2i", 0.4659, 0.1253, 0.8743], ["H", "2i", 0.0639, 0.9158, 0.199], ["H", "2i", 0.0749, 0.244, 0.9708], ["H", "2i", 0.0975, 0.6309, 0.2841], ["H", "2i", 0.1073, 0.0404, 0.5413], ["H", "2i", 0.2387, 0.3179, 0.2383], ["H", "2i", 0.2429, 0.7343, 0.381], ["H", "2i", 0.2919, 0.9302, 0.9039], ["H", "2i", 0.2564, 1.0123, 0.294], ["H", "2i", 0.3538, 0.6537, 0.0117], ["H", "2i", 0.3678, 0.2258, 0.0985], ["H", "2i", 0.4127, 0.8769, 0.6683], ["H", "2i", 0.3753, 0.9426, 0.0814], ["H", "2i", 0.407, 0.6603, 0.1688], ["H", "2i", 0.4832, 0.5695, 0.8698], ["H", "2i", 0.5041, 0.5462, 0.6479], ["O", "2i", 0.4446, 0.5886, 0.7004], ["N", "2i", 0.4462, 0.4648, 0.4792]], "relaxed_in": "r²SCAN+rVV10", "starting_structure": "a measured one from the Crystallography Open Database"}, "values": {"band_gap_eV": 2.65, "gap_type": "indirect", "valence_top_at": "zone-boundary point k = (0, 0.5, 0)", "conduction_bottom_at": "zone-boundary point k = (0.5, 0.5, 0.5)", "least_direct_gap_eV": 2.78, "least_direct_gap_at": "zone-boundary point k = (0, 0.5, 0)", "band_gap_with_spin_orbit_eV": 2.65}, "ground_state": {"method": "r²SCAN+rVV10", "program": "dft", "energy_above_hull_meV_per_atom": 259, "band_gap_eV": 1.96, "magnetic_order": "none"}, "notes_on_the_results": {"notes": ["Spin–orbit coupling doesn't change the gap in r²SCAN on this structure, and so is taken not to change HSE06's."]}, "run_times": {"this_property": ["HSE06 single point with band energies (76 atoms, 12 k-points, bands at 4 k-points): 21 s on 32 vCPUs (AMD EPYC).", "r²SCAN single point, 2 runs (76 atoms): 13 s (18 k-points) and 49 s (64 k-points) on 16 vCPUs (Intel Xeon).", "r²SCAN single point with band energies, 3 runs (76 atoms, 18 k-points): from 32 s (bands at 15 k-points) to 46 s (bands at 87 k-points) on 16 vCPUs (Intel Xeon), summing to 2.0 min.", "r²SCAN+SOC single point with band energies (76 atoms, 18 k-points, with a search for the band edges over many further k-points): 50 s on 16 vCPUs (Intel Xeon).", "Together these used 73 vCPU-minutes.", "Of these, the runs added for a study of the band edges with spin–orbit coupling (methods run: r²SCAN, r²SCAN+SOC) used 62 vCPU-minutes.", "A calculation may also rest on runs that weren't added for it."]}}